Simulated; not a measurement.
{"pair": "Ca–La", "atomic_numbers": [20, 57], "series": ["Short-range repulsion between Ca and another atom", "Short-range repulsion between La and another atom"], "about": "The energy of two neutral atoms as they're pushed together, over that of the separate atoms in the same method. It sets how an ion scatters and slows in plasma etching, sputtering and implantation. Each value is that of the lowest electronic state found with the nuclei at rest. A real collision can be too fast to stay in that state, and can eject electrons, and in a solid the neighbours change the last few eV.", "method": "All-electron calculations in PySCF, spin-unrestricted, with scalar relativity (spin-free X2C), Gaussian nuclei, density fitting and no spin–orbit coupling. The basis is Dyall's uncontracted all-electron triple-zeta one, to which we added even-tempered diffuse functions, and d and f functions in its gaps. It has no counterpoise correction. Of the functionals, r²SCAN is the main one, and only ωB97M-V has a term for dispersion.", "search": "At each distance r²SCAN searched the spins and the numbers of filled σ, π, δ and φ orbitals, in the like double-zeta basis, with real orbitals and the symmetry C2v. It moved one electron at a time, tried the neighbouring distances' configurations and orbitals, and tried opposite spins on the two atoms. The other methods ranked up to twelve of its configurations within 2 eV of its lowest, in that basis. Its own lowest few and each of theirs were then run in the triple-zeta basis, where each method gives its lowest. They all start from r²SCAN's orbitals, so they can miss a state that it puts higher or lacks, as where Hartree–Fock would part the two spins further, or slide into another of the same symmetry. No solution's stability was tested, so one may be a saddle point, and too high. For each free atom, up to eight within 2 eV were run in every method. A d-block atom was also run from every high-spin filling of its s and d orbitals, and of their hybrids. Under about 100 eV, Hartree–Fock then made a like search of its own for the pair, and gives the lower of its two results. MP2 and CCSD(T) weren't run on that search's states.", "correlated_methods": "CCSD(T) is unrestricted MP2 in the triple-zeta basis, plus the difference between CCSD(T) and MP2 in the double-zeta one, without its highest empty orbitals. For the pair it's the lowest over the configurations that are lowest in r²SCAN, ωB97M-V or MP2. A run with an amplitude over 0.6 has broken down, and isn't counted, for the pair or for an atom. CCSD(T) also needs the same Hartree–Fock determinant in both bases. So under 100 eV it isn't given where a jump in the difference between their MP2 correlation energies suggests otherwise, as at about 0.2% of points. MP2 and CCSD(T) correlate the outer 31 of the 77 electrons, and are given only at distances where a gap still lies between those and the rest. In MP2 tests of four heavy pairs that freeze shallow shells, that raised the repulsion by up to 4% at 20 to 110 eV, and by up to 16% at a few eV.", "formulas": "ZBL, Kr–C and Molière aren't calculations of this pair. They're the general screened Coulomb formulas that simulators of sputtering and implantation use, with the last two on Firsov's screening length, as in SDTrimSP's manual (Mutzke et al., report IPP 2019-02).", "numerical_checks": "A sample of 89 pairs was searched again, about twice as widely. Atoms with open d shells are the hardest to search, and there is one such atom in 39 of those pairs, and two in 14. Of the sample's 1845 distances, the second search was over 0.05 eV lower at 5 (at worst by 0.08 eV, for Mg–La at 2.2 Å, or 4% of its energy of 2.11 eV), and the first at 4 (at worst by 0.12 eV, for Br–Zr at 2 Å, or 7.1% of its energy of -1.67 eV). At 24 test geometries of 12 pairs, a much finer grid, exact integrals on the same density, and dropping fewer nearly dependent functions each moved r²SCAN's repulsion by at most 0.004 eV, and at most 0.7%.", "lab_check": "This sort of pair hasn't been checked against measurements, which we have only for pairs of noble gases. Pairs of noble gases missed our check against 26 curves of 14 pairs, which were fitted to the scattering of fast beams between 1954 and 1974, and mostly come from one review (Leonas, Sov. Phys. Usp. 15, 266 (1973)). At the middles of those curves, from 0.4 to 78 eV, r²SCAN's closest approach is off by a mean 5.4% (the mark was 5%, the signed mean is +3.7% and the worst 13%), CCSD(T)'s by 5.4% and the ZBL formula's by 9.7%. In its changes between pairs, of a mean 0.61 Å, r²SCAN is off by 21% (the mark was a third), with the right sign in 219 of the 222 over 0.1 Å.", "doubts": ["CCSD(T) puts the free La atom's configuration that is lowest in r²SCAN 0.5 eV over another. So the two methods' curves end in unlike atoms, and r²SCAN's last few eV are less sure, as are the formulas' errors against them.", "Some of these results are doubtful; see the notes after them."], "free_atoms_in_r²SCAN": {"Ca": {"spin": 0, "highest_filled_level_eV": -3.83}, "La": {"spin": 3, "highest_filled_level_eV": -2.94, "spin_in_other_methods": {"LDA": 1, "PBE0": 1, "ωB97M-V": 1, "MP2": 1, "CCSD(T)": 1}}}, "energies_eV": [{"distance_Å": 0.25, "r²SCAN": 11355.9, "LDA": 11330.5, "PBE0": 11352.2, "ωB97M-V": 11357.9, "Hartree–Fock": 11378.6, "ZBL": 11534.5, "Kr–C": 11088.4, "Molière": 11174.4}, {"distance_Å": 0.3, "r²SCAN": 7291.3, "LDA": 7270.8, "PBE0": 7288.6, "ωB97M-V": 7293.3, "Hartree–Fock": 7309.8, "ZBL": 7448.1, "Kr–C": 7185.1, "Molière": 7522.0}, {"distance_Å": 0.35, "r²SCAN": 4921.0, "LDA": 4904.1, "PBE0": 4919.8, "ωB97M-V": 4923.8, "Hartree–Fock": 4939.4, "ZBL": 5022.3, "Kr–C": 4850.4, "Molière": 5297.2}, {"distance_Å": 0.4, "r²SCAN": 3466.5, "LDA": 3451.3, "PBE0": 3466.0, "ωB97M-V": 3469.5, "Hartree–Fock": 3485.1, "MP2": 3478.3, "CCSD(T)": 3479.4, "ZBL": 3503.1, "Kr–C": 3378.8, "Molière": 3849.8}, {"distance_Å": 0.45, "r²SCAN": 2528.2, "LDA": 2514.5, "PBE0": 2528.2, "ωB97M-V": 2531.3, "Hartree–Fock": 2547.4, "MP2": 2540.2, "CCSD(T)": 2541.3, "ZBL": 2510.7, "Kr–C": 2413.9, "Molière": 2861.7}, {"distance_Å": 0.5, "r²SCAN": 1871.6, "LDA": 1859.1, "PBE0": 1871.3, "ωB97M-V": 1874.4, "Hartree–Fock": 1889.2, "MP2": 1881.9, "CCSD(T)": 1882.9, "ZBL": 1839.8, "Kr–C": 1761.1, "Molière": 2162.9}, {"distance_Å": 0.6, "r²SCAN": 1039.6, "LDA": 1030.7, "PBE0": 1039.8, "ωB97M-V": 1042.3, "Hartree–Fock": 1054.2, "MP2": 1047.5, "CCSD(T)": 1048.9, "ZBL": 1040.7, "Kr–C": 986.0, "Molière": 1279.8}, {"distance_Å": 0.7, "r²SCAN": 617.8, "LDA": 610.5, "PBE0": 618.7, "ωB97M-V": 620.5, "Hartree–Fock": 633.7, "MP2": 624.9, "CCSD(T)": 626.7, "ZBL": 620.3, "Kr–C": 581.7, "Molière": 782.0}, {"distance_Å": 0.8, "r²SCAN": 393.0, "LDA": 386.7, "PBE0": 394.2, "ωB97M-V": 395.7, "Hartree–Fock": 409.1, "MP2": 399.0, "CCSD(T)": 401.4, "ZBL": 384.4, "Kr–C": 356.8, "Molière": 488.6}, {"distance_Å": 0.9, "r²SCAN": 262.0, "LDA": 256.7, "PBE0": 263.4, "ωB97M-V": 264.7, "Hartree–Fock": 277.8, "MP2": 267.0, "CCSD(T)": 269.7, "ZBL": 245.5, "Kr–C": 225.4, "Molière": 310.2}, {"distance_Å": 1.0, "r²SCAN": 176.9, "LDA": 172.3, "PBE0": 178.2, "ωB97M-V": 179.4, "Hartree–Fock": 191.2, "MP2": 181.8, "CCSD(T)": 183.9, "ZBL": 160.7, "Kr–C": 145.5, "Molière": 199.5}, {"distance_Å": 1.1, "r²SCAN": 117.9, "LDA": 114.1, "PBE0": 119.1, "ωB97M-V": 120.2, "Hartree–Fock": 130.1, "MP2": 121.7, "CCSD(T)": 123.4, "ZBL": 107.5, "Kr–C": 95.5, "Molière": 129.6}, {"distance_Å": 1.2, "r²SCAN": 80.0, "LDA": 76.91, "PBE0": 81.03, "ωB97M-V": 82.15, "Hartree–Fock": 90.17, "MP2": 83.48, "CCSD(T)": 84.88, "ZBL": 73.25, "Kr–C": 63.5, "Molière": 84.89}, {"distance_Å": 1.3, "r²SCAN": 55.07, "LDA": 52.49, "PBE0": 56.01, "ωB97M-V": 57.09, "Hartree–Fock": 63.94, "MP2": 58.27, "CCSD(T)": 59.48, "ZBL": 50.78, "Kr–C": 42.66, "Molière": 55.99}, {"distance_Å": 1.4, "r²SCAN": 38.53, "LDA": 36.35, "PBE0": 39.42, "ωB97M-V": 40.53, "Hartree–Fock": 46.43, "MP2": 41.43, "CCSD(T)": 42.57, "ZBL": 35.76, "Kr–C": 28.88, "Molière": 37.16}, {"distance_Å": 1.5, "r²SCAN": 27.08, "LDA": 24.92, "PBE0": 27.8, "ωB97M-V": 28.64, "Hartree–Fock": 34.28, "MP2": 29.34, "CCSD(T)": 30.02, "ZBL": 25.54, "Kr–C": 19.69, "Molière": 24.78}, {"distance_Å": 1.6, "r²SCAN": 18.82, "LDA": 16.95, "PBE0": 19.46, "ωB97M-V": 20.27, "Hartree–Fock": 25.29, "MP2": 20.9, "CCSD(T)": 21.76, "ZBL": 18.49, "Kr–C": 13.49, "Molière": 16.6}, {"distance_Å": 1.8, "r²SCAN": 8.774, "LDA": 7.426, "PBE0": 9.311, "ωB97M-V": 10.03, "Hartree–Fock": 13.69, "MP2": 10.65, "CCSD(T)": 11.13, "ZBL": 10.03, "Kr–C": 6.419, "Molière": 7.536}, {"distance_Å": 2.0, "r²SCAN": 3.795, "LDA": 2.819, "PBE0": 4.277, "ωB97M-V": 4.813, "Hartree–Fock": 7.425, "MP2": 5.425, "CCSD(T)": 5.741, "ZBL": 5.658, "Kr–C": 3.096, "Molière": 3.463}, {"distance_Å": 2.2, "r²SCAN": 1.472, "LDA": 0.637, "PBE0": 1.875, "ωB97M-V": 2.248, "Hartree–Fock": 4.108, "MP2": 2.923, "CCSD(T)": 2.957, "ZBL": 3.294, "Kr–C": 1.509, "Molière": 1.608}, {"distance_Å": 2.4, "r²SCAN": 0.391, "LDA": -0.25, "PBE0": 0.756, "ωB97M-V": 1.145, "Hartree–Fock": 2.37, "MP2": 1.852, "CCSD(T)": 1.671, "ZBL": 1.966, "Kr–C": 0.742, "Molière": 0.753}, {"distance_Å": 2.6, "r²SCAN": -0.261, "LDA": -0.764, "PBE0": 0.045, "ωB97M-V": 0.537, "Hartree–Fock": 1.398, "MP2": 1.171, "CCSD(T)": 1.034, "ZBL": 1.195, "Kr–C": 0.367, "Molière": 0.355}, {"distance_Å": 2.8, "r²SCAN": -0.628, "LDA": -1.004, "PBE0": -0.345, "ωB97M-V": 0.158, "Hartree–Fock": 0.749, "MP2": 0.743, "CCSD(T)": 0.562, "ZBL": 0.737, "Kr–C": 0.183, "Molière": 0.168}], "closest_approach": {"about": "The turning point of a head-on collision with that energy in the centre-of-mass frame, by interpolating each method's energies.", "values": [{"energy_eV": 1, "distance_Å": {"r²SCAN": 2.272, "LDA": 2.151, "PBE0": 2.347, "ωB97M-V": 2.439, "Hartree–Fock": 2.711, "MP2": 2.669, "CCSD(T)": 2.612, "ZBL": 2.673, "Kr–C": 2.316, "Molière": 2.325}, "formulas'_errors_in_%_of_r²SCAN's_distance": {"ZBL": 17.6, "Kr–C": 1.9, "Molière": 2.3}, "of_the_methods_but_Hartree–Fock": {"spread_in_%_of_r²SCAN's_distance": 22.8, "against_ZBL": "all stop the atoms closer together"}}, {"energy_eV": 3, "distance_Å": {"r²SCAN": 2.053, "LDA": 1.988, "PBE0": 2.088, "ωB97M-V": 2.123, "Hartree–Fock": 2.313, "MP2": 2.19, "CCSD(T)": 2.195, "ZBL": 2.236, "Kr–C": 2.009, "Molière": 2.037}, "formulas'_errors_in_%_of_r²SCAN's_distance": {"ZBL": 8.9, "Kr–C": -2.2, "Molière": -0.8}, "of_the_methods_but_Hartree–Fock": {"spread_in_%_of_r²SCAN's_distance": 10.1, "against_ZBL": "all stop the atoms closer together"}}, {"energy_eV": 10, "distance_Å": {"r²SCAN": 1.767, "LDA": 1.73, "PBE0": 1.781, "ωB97M-V": 1.801, "Hartree–Fock": 1.902, "MP2": 1.819, "CCSD(T)": 1.832, "ZBL": 1.801, "Kr–C": 1.68, "Molière": 1.728}, "formulas'_errors_in_%_of_r²SCAN's_distance": {"ZBL": 1.9, "Kr–C": -4.9, "Molière": -2.2}, "of_the_methods_but_Hartree–Fock": {"spread_in_%_of_r²SCAN's_distance": 5.8, "against_ZBL": "they disagree on the sign"}}, {"energy_eV": 30, "distance_Å": {"r²SCAN": 1.471, "LDA": 1.451, "PBE0": 1.478, "ωB97M-V": 1.487, "Hartree–Fock": 1.544, "MP2": 1.494, "CCSD(T)": 1.5, "ZBL": 1.452, "Kr–C": 1.39, "Molière": 1.453}, "formulas'_errors_in_%_of_r²SCAN's_distance": {"ZBL": -1.3, "Kr–C": -5.5, "Molière": -1.3}, "of_the_methods_but_Hartree–Fock": {"spread_in_%_of_r²SCAN's_distance": 3.3, "against_ZBL": "they disagree on the sign"}}, {"energy_eV": 100, "distance_Å": {"r²SCAN": 1.142, "LDA": 1.133, "PBE0": 1.145, "ωB97M-V": 1.148, "Hartree–Fock": 1.171, "MP2": 1.151, "CCSD(T)": 1.156, "ZBL": 1.118, "Kr–C": 1.089, "Molière": 1.161}, "formulas'_errors_in_%_of_r²SCAN's_distance": {"ZBL": -2.1, "Kr–C": -4.6, "Molière": 1.7}, "of_the_methods_but_Hartree–Fock": {"spread_in_%_of_r²SCAN's_distance": 2.0, "against_ZBL": "all stop the atoms farther apart"}}, {"energy_eV": 300, "distance_Å": {"r²SCAN": 0.866, "LDA": 0.861, "PBE0": 0.867, "ωB97M-V": 0.868, "Hartree–Fock": 0.88, "MP2": 0.87, "CCSD(T)": 0.873, "ZBL": 0.855, "Kr–C": 0.837, "Molière": 0.908}, "formulas'_errors_in_%_of_r²SCAN's_distance": {"ZBL": -1.3, "Kr–C": -3.3, "Molière": 4.8}, "of_the_methods_but_Hartree–Fock": {"spread_in_%_of_r²SCAN's_distance": 1.3, "against_ZBL": "all stop the atoms farther apart"}}, {"energy_eV": 1000, "distance_Å": {"r²SCAN": 0.607, "LDA": 0.605, "PBE0": 0.607, "ωB97M-V": 0.608, "Hartree–Fock": 0.61, "MP2": 0.609, "CCSD(T)": 0.609, "ZBL": 0.607, "Kr–C": 0.597, "Molière": 0.649}, "formulas'_errors_in_%_of_r²SCAN's_distance": {"ZBL": 0.1, "Kr–C": -1.6, "Molière": 7.0}, "of_the_methods_but_Hartree–Fock": {"spread_in_%_of_r²SCAN's_distance": 0.5, "against_ZBL": "they disagree on the sign"}}, {"energy_eV": 3000, "distance_Å": {"r²SCAN": 0.4224, "LDA": 0.4217, "PBE0": 0.4224, "ωB97M-V": 0.4226, "Hartree–Fock": 0.4234, "MP2": 0.4232, "CCSD(T)": 0.4233, "ZBL": 0.4228, "Kr–C": 0.4173, "Molière": 0.4418}, "formulas'_errors_in_%_of_r²SCAN's_distance": {"ZBL": 0.1, "Kr–C": -1.2, "Molière": 4.6}, "of_the_methods_but_Hartree–Fock": {"spread_in_%_of_r²SCAN's_distance": 0.4, "against_ZBL": "they disagree on the sign"}}]}, "momentum_transfer_cross_section": {"about": "The classical scattering integral of 1 − cos θ over the impact area, at that energy in the centre-of-mass frame, by our own quadrature. A calculated curve counts only where it's positive, so the pair's attraction is left out. The nuclear stopping is the energy that the moving atom loses to one at rest, integrated over the impact area, and so is that area times half its loss in a head-on collision. It's for the elements' mean masses, and leaves out electronic stopping.", "values": [{"energy_eV": 100, "area_Å²": {"r²SCAN": 4.82, "LDA": 4.74, "PBE0": 4.85, "ωB97M-V": 4.88, "ZBL": 4.6, "Kr–C": 4.34, "Molière": 4.86}, "formulas'_errors_in_%_of_r²SCAN's_area": {"ZBL": -4.5, "Kr–C": -10.1, "Molière": 0.8}, "nuclear_stopping": {"Ca on La": {"energy_in_the_laboratory_eV": 129, "eV_Å²": {"r²SCAN": 216.0, "ZBL": 206.0}}, "La on Ca": {"energy_in_the_laboratory_eV": 447, "eV_Å²": {"r²SCAN": 748.0, "ZBL": 714.0}}}}, {"energy_eV": 300, "area_Å²": {"r²SCAN": 2.89, "LDA": 2.86, "PBE0": 2.9, "ωB97M-V": 2.9, "ZBL": 2.76, "Kr–C": 2.64, "Molière": 3.07}, "formulas'_errors_in_%_of_r²SCAN's_area": {"ZBL": -4.5, "Kr–C": -8.5, "Molière": 6.4}, "nuclear_stopping": {"Ca on La": {"energy_in_the_laboratory_eV": 387, "eV_Å²": {"r²SCAN": 388.0, "ZBL": 371.0}}, "La on Ca": {"energy_in_the_laboratory_eV": 1340, "eV_Å²": {"r²SCAN": 1340.0, "ZBL": 1280.0}}}}, {"energy_eV": 1000, "area_Å²": {"r²SCAN": 1.46, "LDA": 1.45, "PBE0": 1.46, "ωB97M-V": 1.46, "ZBL": 1.45, "Kr–C": 1.4, "Molière": 1.66}, "formulas'_errors_in_%_of_r²SCAN's_area": {"ZBL": -0.5, "Kr–C": -3.9, "Molière": 14.1}, "nuclear_stopping": {"Ca on La": {"energy_in_the_laboratory_eV": 1289, "eV_Å²": {"r²SCAN": 653.0, "ZBL": 650.0}}, "La on Ca": {"energy_in_the_laboratory_eV": 4466, "eV_Å²": {"r²SCAN": 2260.0, "ZBL": 2250.0}}}}, {"energy_eV": 3000, "area_Å²": {"r²SCAN": 0.739, "LDA": 0.736, "PBE0": 0.739, "ωB97M-V": 0.74, "ZBL": 0.735, "Kr–C": 0.715, "Molière": 0.827}, "formulas'_errors_in_%_of_r²SCAN's_area": {"ZBL": -0.5, "Kr–C": -3.3, "Molière": 12.0}, "nuclear_stopping": {"Ca on La": {"energy_in_the_laboratory_eV": 3866, "eV_Å²": {"r²SCAN": 993.0, "ZBL": 988.0}}, "La on Ca": {"energy_in_the_laboratory_eV": 13398, "eV_Å²": {"r²SCAN": 3440.0, "ZBL": 3420.0}}}}]}, "electronic_states": {"about": "In r²SCAN. The screening is the energy as a share of the bare nuclei's repulsion. The spin is the excess of electrons with one spin over those with the other, or 2S. Where S² is well over S(S + 1), the determinant mixes several spin states, and its spin needn't be the true ground state's. Other methods' spins are given where their lowest configuration's differs. A dipole is positive if the second atom's end is. The next configuration's energy is over the lowest's, and is given only where one that was run lies within 1 eV. It has to differ in its numbers of σ, π, δ or φ electrons, or of doubly filled orbitals.", "values": [{"distance_Å": 0.25, "screening": 0.173, "electrons": "29 σ, 32 π, 12 δ, 4 φ", "spin": 1, "S²": 0.76, "highest_filled_level_eV": -5.05, "dipole_D": -0.6, "next_configuration_eV": 0.34, "starts_tried": 13}, {"distance_Å": 0.3, "screening": 0.133, "electrons": "29 σ, 32 π, 12 δ, 4 φ", "spin": 1, "S²": 0.76, "highest_filled_level_eV": -4.28, "dipole_D": 0.85, "starts_tried": 17}, {"distance_Å": 0.35, "screening": 0.105, "electrons": "30 σ, 32 π, 12 δ, 3 φ", "spin": 3, "S²": 3.76, "highest_filled_level_eV": -4.93, "dipole_D": -0.49, "starts_tried": 28}, {"distance_Å": 0.4, "screening": 0.0845, "electrons": "31 σ, 32 π, 12 δ, 2 φ", "spin": 1, "S²": 1.76, "highest_filled_level_eV": -4.63, "dipole_D": -1.54, "spin_in_other_methods": {"LDA": 3, "PBE0": 3, "ωB97M-V": 3, "Hartree–Fock": 3, "MP2": 3, "CCSD(T)": 3}, "next_configuration_eV": 0.99, "starts_tried": 28}, {"distance_Å": 0.45, "screening": 0.0693, "electrons": "31 σ, 32 π, 12 δ, 2 φ", "spin": 1, "S²": 1.76, "highest_filled_level_eV": -3.63, "dipole_D": -1.42, "spin_in_other_methods": {"LDA": 3, "PBE0": 3, "ωB97M-V": 3, "Hartree–Fock": 3, "MP2": 3, "CCSD(T)": 3}, "starts_tried": 31}, {"distance_Å": 0.5, "screening": 0.057, "electrons": "31 σ, 34 π, 12 δ", "spin": 3, "S²": 3.75, "highest_filled_level_eV": -3.08, "dipole_D": 0.43, "next_configuration_eV": 0.71, "starts_tried": 28}, {"distance_Å": 0.6, "screening": 0.038, "electrons": "31 σ, 34 π, 12 δ", "spin": 3, "S²": 3.76, "highest_filled_level_eV": -3.0, "dipole_D": -1.36, "starts_tried": 19}, {"distance_Å": 0.7, "screening": 0.0263, "electrons": "30 σ, 35 π, 12 δ", "spin": 1, "S²": 0.75, "highest_filled_level_eV": -2.39, "dipole_D": -1.75, "starts_tried": 12}, {"distance_Å": 0.8, "screening": 0.0192, "electrons": "30 σ, 35 π, 12 δ", "spin": 1, "S²": 0.75, "highest_filled_level_eV": -3.2, "dipole_D": 0.43, "starts_tried": 14}, {"distance_Å": 0.9, "screening": 0.0144, "electrons": "30 σ, 35 π, 12 δ", "spin": 1, "S²": 0.76, "highest_filled_level_eV": -3.17, "dipole_D": 2.13, "starts_tried": 16}, {"distance_Å": 1.0, "screening": 0.0108, "electrons": "31 σ, 34 π, 12 δ", "spin": 3, "S²": 3.76, "highest_filled_level_eV": -2.99, "dipole_D": 2.92, "next_configuration_eV": 0.45, "starts_tried": 18}, {"distance_Å": 1.1, "screening": 0.0079, "electrons": "32 σ, 34 π, 11 δ", "spin": 3, "S²": 3.77, "highest_filled_level_eV": -3.0, "dipole_D": 2.92, "next_configuration_eV": 0.7, "starts_tried": 24}, {"distance_Å": 1.2, "screening": 0.00585, "electrons": "33 σ, 34 π, 10 δ", "spin": 5, "S²": 8.76, "highest_filled_level_eV": -3.04, "dipole_D": 0.24, "next_configuration_eV": 0.38, "starts_tried": 21}, {"distance_Å": 1.3, "screening": 0.00436, "electrons": "33 σ, 34 π, 10 δ", "spin": 5, "S²": 8.76, "highest_filled_level_eV": -3.54, "dipole_D": 0.85, "starts_tried": 20}, {"distance_Å": 1.4, "screening": 0.00329, "electrons": "33 σ, 34 π, 10 δ", "spin": 5, "S²": 8.76, "highest_filled_level_eV": -3.07, "dipole_D": 1.03, "spin_in_other_methods": {"MP2": 3}, "next_configuration_eV": 0.41, "starts_tried": 23}, {"distance_Å": 1.5, "screening": 0.00247, "electrons": "34 σ, 34 π, 9 δ", "spin": 3, "S²": 3.76, "highest_filled_level_eV": -3.19, "dipole_D": 0.74, "spin_in_other_methods": {"Hartree–Fock": 5}, "next_configuration_eV": 0.1, "starts_tried": 28}, {"distance_Å": 1.6, "screening": 0.00183, "electrons": "34 σ, 34 π, 9 δ", "spin": 3, "S²": 3.76, "highest_filled_level_eV": -2.88, "dipole_D": 0.38, "next_configuration_eV": 0.37, "starts_tried": 21}, {"distance_Å": 1.8, "screening": 0.000962, "electrons": "34 σ, 34 π, 9 δ", "spin": 3, "S²": 3.77, "highest_filled_level_eV": -2.48, "dipole_D": -0.22, "next_configuration_eV": 0.55, "starts_tried": 18}, {"distance_Å": 2.0, "screening": 0.000462, "electrons": "34 σ, 34 π, 9 δ", "spin": 3, "S²": 3.8, "highest_filled_level_eV": -2.43, "dipole_D": -0.03, "spin_in_other_methods": {"LDA": 1, "ωB97M-V": 1, "MP2": 1, "CCSD(T)": 1}, "next_configuration_eV": 0.35, "starts_tried": 19}, {"distance_Å": 2.2, "screening": 0.000197, "electrons": "34 σ, 34 π, 9 δ", "spin": 3, "S²": 3.93, "highest_filled_level_eV": -2.65, "dipole_D": 1.22, "spin_in_other_methods": {"LDA": 1, "PBE0": 1, "ωB97M-V": 1, "MP2": 1, "CCSD(T)": 1}, "next_configuration_eV": 0.16, "starts_tried": 19}, {"distance_Å": 2.4, "screening": 5.72e-05, "electrons": "34 σ, 34 π, 9 δ", "spin": 3, "S²": 4.1, "highest_filled_level_eV": -2.86, "dipole_D": 2.41, "spin_in_other_methods": {"ωB97M-V": 1, "MP2": 1, "CCSD(T)": 1}, "next_configuration_eV": 0.02, "starts_tried": 19}, {"distance_Å": 2.6, "screening": -4.14e-05, "electrons": "35 σ, 34 π, 8 δ", "spin": 3, "S²": 4.05, "highest_filled_level_eV": -2.86, "dipole_D": 1.19, "spin_in_other_methods": {"MP2": 1, "CCSD(T)": 1}, "next_configuration_eV": 0.07, "starts_tried": 19}, {"distance_Å": 2.8, "screening": -0.000107, "electrons": "35 σ, 34 π, 8 δ", "spin": 3, "S²": 4.19, "highest_filled_level_eV": -2.8, "dipole_D": 2.28, "next_configuration_eV": 0.09, "starts_tried": 18}]}, "convergence_with_the_basis": [{"distance_Å": 0.45, "r²SCAN_eV": {"double_zeta": 2579.5, "triple_zeta": 2528.2, "quadruple_zeta": 2518.6}, "triple_over_quadruple_in_%": 0.4}, {"distance_Å": 0.9, "r²SCAN_eV": {"double_zeta": 273.3, "triple_zeta": 262.0, "quadruple_zeta": 260.5}, "triple_over_quadruple_in_%": 0.6}, {"distance_Å": 1.5, "r²SCAN_eV": {"double_zeta": 28.02, "triple_zeta": 27.08, "quadruple_zeta": 26.79}, "triple_over_quadruple_in_%": 1.1}, {"distance_Å": 2.0, "r²SCAN_eV": {"double_zeta": 4.131, "triple_zeta": 3.795, "quadruple_zeta": 3.715}, "triple_over_quadruple_in_%": 2.2}], "against_VASP": {"about": "How close VASP's PAW files can come. These are other runs than those above: r²SCAN without spin and with Fermi smearing of 0.3 eV, for the pair and its atoms, so that both codes treat spin and occupations alike. The values are free energies. VASP had its PBE-made files, a cubic box of 11 Å and the stated cutoff. Its error is against PySCF with all electrons, and includes those of its frozen cores, its overlapping spheres, its cutoff and its box, and that of PySCF's basis. The box's reached 3.5% in tests with Cs, at 3 eV. VASP's error is given as a percentage only where the all-electron repulsion is over 3 eV. A null is a run that didn't converge or finish, as VASP's may not where its spheres overlap far.", "values": [{"distance_Å": 0.9, "all_electrons_eV": 262.1, "VASP_eV": {"Ca_pv and La_s at 400 eV": 236.7, "Ca_sv and La at 400 eV": 160.9, "Ca_sv_GW and La_GW at 900 eV": 257.2}, "error_in_%": {"Ca_pv and La_s at 400 eV": -9.7, "Ca_sv and La at 400 eV": -38.6, "Ca_sv_GW and La_GW at 900 eV": -1.9}}, {"distance_Å": 1.0, "all_electrons_eV": 177.4, "VASP_eV": {"Ca_pv and La_s at 400 eV": 166.5, "Ca_sv and La at 400 eV": 93.92, "Ca_sv_GW and La_GW at 900 eV": 175.9}, "error_in_%": {"Ca_pv and La_s at 400 eV": -6.1, "Ca_sv and La at 400 eV": -47.1, "Ca_sv_GW and La_GW at 900 eV": -0.9}}, {"distance_Å": 1.1, "all_electrons_eV": 118.4, "VASP_eV": {"Ca_pv and La_s at 400 eV": 117.5, "Ca_sv and La at 400 eV": 65.2, "Ca_sv_GW and La_GW at 900 eV": 121.1}, "error_in_%": {"Ca_pv and La_s at 400 eV": -0.7, "Ca_sv and La at 400 eV": -44.9, "Ca_sv_GW and La_GW at 900 eV": 2.3}}, {"distance_Å": 1.2, "all_electrons_eV": 80.66, "VASP_eV": {"Ca_pv and La_s at 400 eV": 83.4, "Ca_sv and La at 400 eV": 59.91, "Ca_sv_GW and La_GW at 900 eV": 84.11}, "error_in_%": {"Ca_pv and La_s at 400 eV": 3.4, "Ca_sv and La at 400 eV": -25.7, "Ca_sv_GW and La_GW at 900 eV": 4.3}}, {"distance_Å": 1.3, "all_electrons_eV": 56.17, "VASP_eV": {"Ca_pv and La_s at 400 eV": 59.55, "Ca_sv and La at 400 eV": 54.12, "Ca_sv_GW and La_GW at 900 eV": 58.4}, "error_in_%": {"Ca_pv and La_s at 400 eV": 6.0, "Ca_sv and La at 400 eV": -3.6, "Ca_sv_GW and La_GW at 900 eV": 4.0}}, {"distance_Å": 1.4, "all_electrons_eV": 39.11, "VASP_eV": {"Ca_pv and La_s at 400 eV": 42.67, "Ca_sv and La at 400 eV": 41.52, "Ca_sv_GW and La_GW at 900 eV": 40.32}, "error_in_%": {"Ca_pv and La_s at 400 eV": 9.1, "Ca_sv and La at 400 eV": 6.2, "Ca_sv_GW and La_GW at 900 eV": 3.1}}, {"distance_Å": 1.5, "all_electrons_eV": 27.35, "VASP_eV": {"Ca_pv and La_s at 400 eV": 30.48, "Ca_sv and La at 400 eV": 29.67, "Ca_sv_GW and La_GW at 900 eV": 27.86}, "error_in_%": {"Ca_pv and La_s at 400 eV": 11.5, "Ca_sv and La at 400 eV": 8.5, "Ca_sv_GW and La_GW at 900 eV": 1.9}}, {"distance_Å": 1.6, "all_electrons_eV": 19.14, "VASP_eV": {"Ca_pv and La_s at 400 eV": 21.53, "Ca_sv and La at 400 eV": 20.62, "Ca_sv_GW and La_GW at 900 eV": 19.25}, "error_in_%": {"Ca_pv and La_s at 400 eV": 12.5, "Ca_sv and La at 400 eV": 7.7, "Ca_sv_GW and La_GW at 900 eV": 0.6}}, {"distance_Å": 1.8, "all_electrons_eV": 9.114, "VASP_eV": {"Ca_pv and La_s at 400 eV": 10.05, "Ca_sv and La at 400 eV": 9.535, "Ca_sv_GW and La_GW at 900 eV": 9.001}, "error_in_%": {"Ca_pv and La_s at 400 eV": 10.3, "Ca_sv and La at 400 eV": 4.6, "Ca_sv_GW and La_GW at 900 eV": -1.2}}, {"distance_Å": 2.0, "all_electrons_eV": 3.986, "VASP_eV": {"Ca_pv and La_s at 400 eV": 4.232, "Ca_sv and La at 400 eV": 4.154, "Ca_sv_GW and La_GW at 900 eV": 3.908}, "error_in_%": {"Ca_pv and La_s at 400 eV": 6.2, "Ca_sv and La at 400 eV": 4.2, "Ca_sv_GW and La_GW at 900 eV": -2.0}}, {"distance_Å": 2.2, "all_electrons_eV": 1.514, "VASP_eV": {"Ca_pv and La_s at 400 eV": 1.63, "Ca_sv and La at 400 eV": 1.603, "Ca_sv_GW and La_GW at 900 eV": 1.472}}]}, "notes_on_the_results": {"doubts": ["At 2.2, 2.4, 2.8 Å a coupled-cluster amplitude is over 0.25, so one determinant describes the pair poorly, and MP2 and CCSD(T) are less sure there."]}, "run_times": ["a free atom's levels in PySCF, in r²SCAN and then Hartree–Fock, to choose its frozen core, 2 runs (1 atoms): 3 to 38 s each on 16 vCPUs (AMD EPYC).", "all-electron runs of a free atom in PySCF: a search of its configurations in r²SCAN, and then LDA, PBE0, ωB97M-V, Hartree–Fock, MP2 and CCSD(T), 2 runs (1 atoms): 25 to 257 s each on 16 vCPUs (AMD EPYC).", "all-electron runs of the pair at each distance in PySCF: a search of its configurations in r²SCAN, and then LDA, PBE0, ωB97M-V, Hartree–Fock, MP2 and CCSD(T) (2 atoms): 7,449 s on 32 vCPUs (AMD EPYC).", "a search of the pair's configurations, in all-electron Hartree–Fock in PySCF (2 atoms): 6,609 s on 16 vCPUs (AMD EPYC).", "all-electron runs of a free atom in PySCF, from each high-spin filling of its s and d orbitals: r²SCAN, LDA, PBE0, ωB97M-V, Hartree–Fock, MP2 and CCSD(T) (1 atoms): 652 s on 16 vCPUs (Intel Xeon).", "all-electron r²SCAN single points without spin in PySCF, of the pair and its atoms (2 atoms): 180 s on 16 vCPUs (AMD EPYC)."]}